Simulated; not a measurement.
{"material": "amorphous Ge₇Se₈₆S₇", "family": "selector and phase-change alloys", "design": {"base": "Se", "second": "Ge", "second_percent": 7, "third": "S", "third_percent": 7, "fourth": null, "fourth_percent": 0}, "nominal_atomic_percent": {"Ge": 7.0, "S": 7.0, "Se": 86.0}, "method": "One cell of this glass, which learned potentials quenched from the melt and DFT then relaxed. One cell's values scatter about the glass's. The melts were cooled under a load, which was chosen to bring six trial glasses near their measured densities. So fast a quench leaves more disorder than a real glass has, and the composition may really crystallise or unmix. VASP then calculated the cells in r²SCAN+rVV10 at one k-point, without spin. A cell counts as relaxed if no force is over 0.15 eV/Å. A learned potential proposes how the ions follow a strain or a field, and directions in which it slides are pinned. That can leave one cell's modulus a fifth too high. The moduli are Voigt's averages, an upper bound. Neighbours are counted within 0.4 Å of the sum of their covalent radii but not across four-membered rings, and their means are over the atoms. The mean bond length averages each kind of bond's median. The formation energy is from the elements' crystals and molecules, whose runs had their own cutoff and k-meshes, with no correction. The electrons' responses are plain r²SCAN's. The spectrum is of independent electrons on a finer mesh, with the empty bands raised by HSE06's shift. Tauc's line is fitted where α is 100,000 to 400,000 per cm. The index is at 1550 nm, from that spectrum alone. The index leaves out the defects' absorption, below the Tauc gap or under 0.25 eV in r²SCAN. A nearly gapless cell's index can be a fifth from the others'.", "check_against_measurements": {"summary": "Against measurements on chalcogenide films and glasses, this method's mean error, and its root-mean-square error in a change, were: density 3% low and 4% (32 cases, and 1 with no value); Young's modulus 14% low and 20% (32 cases); index 7% high and 11% (18 cases); dielectric constant κ 4% high and 24% (8 cases, and 2 with no value); Tauc gap 22% low and 29% (27 cases). Over amorphous materials of all sorts, they were 1% high and 2% for 50 bond lengths, and 1% high and 13% for 53 coordination numbers. Between like materials the Tauc gap did no better than predicting no change. There were too few cases to judge dielectric constant κ. No formation energy or thermal conductivity was compared.", "properties": {"density": {"bar": "met", "least_change_taken_as_resolved": "10%"}, "Young's modulus": {"bar": "missed, with an error in a change of 20%, against a bar of 13% and 44% for predicting no change", "least_change_taken_as_resolved": "22%"}, "refractive index": {"bar": "missed, with an error in a change of 11%, against a bar of 3.5% and 22% for predicting no change", "least_change_taken_as_resolved": "13%"}, "mean bond length": {"bar": "missed, with an error in a change of 2.7% among films, against a bar of 2% and 22% for predicting no change", "least_change_taken_as_resolved": "4%"}, "mean coordination number": {"bar": "missed, with an error in a change of 13% (15% among films), against a bar of 10% and 69% for predicting no change", "least_change_taken_as_resolved": "17%"}}, "failed": {"Tauc gap, between like materials": "an error in a change of 29%, against a bar of 9% and 24% for predicting no change"}}, "atoms_in_the_cell": {"Ge": 7, "S": 7, "Se": 86}, "density_g_per_cm3": 4.094, "youngs_modulus_gpa": 12.899, "mean_coordination": 2.16, "mean_bond_length_angstrom": 2.35, "formation_energy_ev_per_atom": 0.048, "refractive_index": 2.582, "tauc_gap_ev": 1.526, "bulk_modulus_gpa": 9.932, "shear_modulus_gpa": 5.025, "hse06_gap_between_levels_at_gamma_ev": 0.469, "failures": ["It gave no response to a field. Its gap in r²SCAN is under 0.25 eV, which is too narrow for a finite field."], "structure_from_the_learned_potential": {"cubic_cell_side_angstrom": 14.589, "positions_angstrom": {"Ge": [[6.316, 12.077, 11.313], [0.185, 8.629, 10.423], [2.276, 6.652, 8.806], [13.418, 10.765, 12.437], [12.222, 0.428, 0.61], [9.168, 13.429, 1.084], [13.5, 9.684, 3.121]], "S": [[8.655, 11.263, 0.826], [3.27, 3.957, 2.921], [0.187, 7.442, 8.549], [12.724, 9.392, 10.818], [11.429, 5.842, 10.783], [3.733, 0.28, 2.326], [4.664, 12.618, 6.007]], "Se": [[13.949, 1.46, 1.827], [7.729, 8.341, 7.328], [0.645, 1.994, 14.484], [11.299, 13.498, 2.133], [0.585, 12.106, 11.49], [0.576, 10.05, 4.843], [11.381, 5.926, 14.236], [8.656, 12.029, 10.988], [9.431, 3.817, 2.157], [3.975, 8.144, 8.076], [13.228, 12.841, 6.106], [4.834, 7.906, 14.318], [9.254, 4.956, 4.179], [0.776, 14.414, 9.173], [11.895, 6.474, 3.574], [6.743, 7.153, 5.541], [12.79, 3.43, 4.913], [2.765, 6.266, 11.13], [2.45, 9.845, 1.767], [1.851, 5.498, 2.356], [2.437, 4.733, 7.491], [6.041, 4.608, 0.744], [0.601, 1.845, 8.025], [5.36, 10.952, 9.448], [5.274, 4.91, 2.976], [11.294, 2.222, 9.564], [4.45, 8.512, 1.939], [9.936, 8.895, 12.434], [5.763, 3.425, 6.849], [13.396, 4.719, 10.317], [3.041, 14.181, 13.279], [5.578, 11.43, 13.48], [8.787, 9.705, 10.61], [1.549, 10.517, 10.025], [11.692, 13.012, 9.45], [10.335, 0.235, 10.127], [9.937, 1.14, 4.876], [10.3, 7.673, 0.791], [6.677, 6.776, 11.344], [10.414, 1.824, 14.382], [3.358, 11.767, 12.893], [5.548, 10.639, 5.492], [3.068, 11.474, 3.305], [1.48, 3.384, 9.557], [11.181, 12.665, 7.161], [8.205, 7.094, 3.748], [5.216, 0.32, 13.169], [3.335, 6.385, 5.637], [3.075, 1.398, 5.754], [2.732, 12.176, 6.981], [8.382, 8.032, 14.076], [11.683, 12.262, 12.954], [10.767, 5.159, 7.359], [2.937, 13.506, 8.957], [4.766, 1.234, 4.003], [9.22, 14.505, 13.576], [8.205, 12.657, 3.988], [11.098, 6.868, 8.878], [8.033, 5.07, 12.579], [11.615, 4.258, 1.291], [14.423, 3.899, 13.52], [4.506, 1.503, 7.565], [7.352, 10.932, 2.651], [4.299, 5.606, 14.178], [14.354, 9.482, 14.212], [11.701, 8.087, 5.273], [4.597, 12.851, 2.119], [7.733, 10.518, 6.435], [13.712, 7.451, 2.309], [12.87, 2.826, 11.51], [12.161, 1.274, 5.675], [0.801, 7.154, 12.189], [14.101, 11.13, 1.311], [13.085, 4.655, 6.83], [4.659, 8.843, 10.316], [7.638, 14.465, 2.573], [7.85, 2.807, 7.697], [5.343, 3.351, 11.104], [5.539, 5.312, 9.837], [11.302, 9.981, 3.942], [13.966, 10.644, 6.71], [1.405, 6.689, 4.421], [8.505, 0.798, 6.681], [7.702, 3.19, 11.274], [13.228, 14.072, 13.229], [5.846, 14.415, 10.966]]}}, "structure_relaxed_by_dft": {"cubic_cell_side_angstrom": 14.505, "positions_angstrom": {"Ge": [[6.22, 12.012, 11.334], [0.061, 8.535, 10.393], [2.202, 6.631, 8.815], [13.366, 10.666, 12.437], [12.209, 0.461, 0.651], [9.122, 13.431, 1.138], [13.304, 9.67, 3.158]], "S": [[8.638, 11.234, 0.939], [3.088, 3.985, 2.741], [0.111, 7.406, 8.476], [12.557, 9.369, 10.784], [11.416, 5.629, 10.67], [3.498, 0.197, 2.235], [4.582, 12.626, 5.996]], "Se": [[13.948, 1.494, 1.863], [7.572, 8.203, 7.08], [0.743, 1.969, 14.426], [11.273, 13.444, 2.166], [0.558, 11.989, 11.391], [0.452, 9.982, 4.918], [11.393, 5.89, 14.071], [8.539, 11.916, 10.921], [9.344, 3.806, 2.001], [3.988, 8.052, 8.045], [12.928, 12.774, 6.139], [4.883, 7.971, 14.107], [8.983, 4.964, 3.989], [0.551, 14.331, 9.06], [11.654, 6.513, 3.71], [6.554, 7.302, 5.143], [13.133, 3.575, 4.659], [2.57, 6.188, 11.155], [2.537, 9.594, 1.891], [1.799, 5.669, 2.221], [2.351, 4.706, 7.442], [5.946, 4.571, 0.659], [0.47, 1.878, 7.934], [5.053, 11.056, 9.512], [5.121, 4.82, 2.882], [11.476, 2.114, 9.712], [4.659, 8.487, 1.867], [9.781, 8.741, 12.249], [5.89, 3.347, 6.444], [13.432, 4.664, 10.126], [2.901, 13.991, 13.148], [5.561, 11.39, 13.537], [8.662, 9.61, 10.429], [1.664, 10.257, 10.208], [11.53, 12.791, 9.502], [10.346, 0.191, 10.233], [10.103, 1.348, 4.842], [10.486, 7.79, 0.625], [7.085, 6.462, 10.968], [10.428, 1.846, 14.249], [3.298, 11.563, 13.028], [5.454, 10.663, 5.542], [3.104, 11.3, 3.375], [1.496, 3.274, 9.5], [10.905, 12.54, 7.228], [8.135, 7.147, 3.439], [5.037, 0.312, 13.147], [3.259, 6.285, 5.572], [3.035, 1.549, 5.684], [2.651, 12.15, 6.991], [8.398, 7.935, 14.106], [11.647, 12.184, 12.989], [10.961, 4.728, 7.198], [2.723, 13.476, 8.981], [4.539, 1.31, 3.784], [9.193, 14.444, 13.506], [8.141, 12.687, 4.085], [10.83, 6.48, 8.717], [8.007, 4.836, 12.466], [11.57, 4.317, 1.321], [14.483, 3.963, 13.61], [4.601, 1.505, 7.384], [7.295, 10.958, 2.726], [4.287, 5.695, 13.979], [14.446, 9.412, 14.171], [11.505, 8.143, 5.391], [4.552, 12.745, 2.216], [7.639, 10.495, 6.607], [13.451, 7.403, 2.376], [13.241, 2.745, 11.422], [12.418, 1.412, 5.294], [0.534, 7.001, 12.146], [14.104, 11.052, 1.378], [13.326, 4.688, 6.681], [4.972, 8.742, 10.097], [7.592, 14.466, 2.625], [7.877, 3.143, 7.597], [5.212, 3.282, 11.249], [5.42, 5.117, 9.836], [11.104, 10.007, 3.998], [13.759, 10.624, 6.78], [1.32, 6.659, 4.388], [8.967, 1.155, 6.879], [7.559, 2.862, 11.338], [13.173, 14.024, 13.16], [5.815, 14.351, 10.954]]}}, "run_times": ["melt and quench on a learned NEP in LAMMPS, and an anneal on PET-MAD-S 1.6, 6 runs (100 atoms): 1,129 to 1,425 s each on 4 vCPUs (AMD EPYC).", "r²SCAN+rVV10 relaxation in VASP, 6 runs (100 atoms): 689 to 2,756 s each on 16 vCPUs (AMD EPYC).", "r²SCAN response to a field in VASP, 3 runs (100 atoms): 1,428 to 2,305 s each on 16 vCPUs (AMD EPYC, Intel Xeon).", "r²SCAN+rVV10 force constants in VASP, 3 runs (100 atoms): 704 to 1,125 s each on 16 vCPUs (AMD EPYC, Intel Xeon).", "r²SCAN+rVV10 elastic constants in VASP, 6 runs (100 atoms): 873 to 1,684 s each on 16 vCPUs (AMD EPYC, Intel Xeon).", "HSE06 levels in VASP, 4 runs (100 atoms): 215 to 269 s each on 16 vCPUs (AMD EPYC, Intel Xeon).", "r²SCAN optical spectrum in VASP, 4 runs (100 atoms): 523 to 1,431 s each on 16 vCPUs (AMD EPYC, Intel Xeon).", "r²SCAN response to a field in VASP, with no result: 273 s on 16 vCPUs (AMD EPYC)."]}